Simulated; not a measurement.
{"formula": "TaON", "space_group": "P2_1/c", "property": "large polarons", "method": {"name": "r²SCAN, by Fröhlich's model and Feynman's solution of it, from the band masses, the Born charges and the vibrations at Γ", "program": "our DFT code", "known_error": "In our tests on six simple semiconductors and halides, the electrons' coupling lay within 20% of the value that follows from measurements in five (listed by Devreese, arXiv:cond-mat/0004497) and was half of it in CuCl (whose measured phonon we took from memory), and holes, edges of d or f bands and compounds of Pb, Bi or Po weren't tested."}, "notes": ["Spin–orbit coupling is left out. Where an edge is made of the levels of Ta, other than s levels, it can change that carrier's mass severalfold, and the other values change with the mass.", "Masses are in electron masses, at the polar phonons' energy from each band edge, and α is the Fröhlich coupling. The model leaves out short-range forces, which can trap a carrier whatever its α.", "Here k is in the reciprocal vectors of the cell that is given.", "The remaining notes are on the crystal's structure and ground state.", "The gap in r²SCAN is typically 20 to 30% too narrow, by our tests."], "caution": "The crystal's structure or ground state is in some doubt; see the notes after the results.", "values": {"electron_frohlich_coupling": 1.07, "electron_polaron_binding_meV": 93, "electron_polaron_mass_m_e": 1.2, "hole_frohlich_coupling": 1.49, "hole_polaron_binding_meV": 130, "hole_polaron_mass_m_e": 2.4, "mean_longitudinal_polar_phonon_meV": 86}, "structure": {"cell": {"a": 4.971, "b": 5.035, "c": 5.186, "beta": 99.63}, "sites": [["Ta", "4e", 0.2069, 0.0453, 0.2839], ["O", "4e", 0.4378, 0.1742, 0.653], ["N", "4e", 0.0558, 0.744, 0.5211]], "relaxed_in": "r²SCAN", "starting_structure": "a measured one from the Crystallography Open Database"}, "ground_state": {"method": "r²SCAN", "program": "our DFT code", "energy_above_hull_meV_per_atom": 0, "magnetic_order": "none"}, "notes_on_the_results": {"notes": ["ε∞ is 7.90 and ε₀ is 25.2, and 1/ε∞ − 1/ε₀, as a mean over directions, is 0.0864. The longitudinal polar modes that screen most lie between 65 and 99 meV.", "Electrons, at the zone-boundary point k = (0.5, 0, 0): the conductivity mass is 1.0, and α uses ⟨√m⟩² = 0.95. Summed over the polar modes, α is 1.07, and with a mean phonon of 86 meV the length √(ħ/2mω) is 6.8 Å. The polaron is bound by 93.0 meV, and its mass is 1.2.", "Holes, at a point near k = (0, 0.29, 0): the conductivity mass is 1.6, and α uses ⟨√m⟩² = 1.8. Summed over the polar modes, α is 1.49, and with a mean phonon of 86 meV the length √(ħ/2mω) is 4.9 Å. That is only a few atomic spacings, so the model's values are rough. The polaron is bound by 130 meV, and its mass is 2.4. With the band's anisotropy, the coupling adds to the polaron's mass, to first order, as α = 1.95 would in a round band. By direction and band, the masses run from about 0.65 to 9.9 or more, so one mass stands for them only roughly. Another valley at a point near k = (0.06, 0, 0.45), 0.06 eV further from the gap, is left out.", "Each band within 0.12 eV of an edge is calculated out to 0.4 Å⁻¹ from it, and interpolated smoothly between the calculated directions. The conductivity mass is from the carriers' mean squared speed in those bands, by Boltzmann's weights. Their kT is set to two fifths of the phonons' energy, so that a parabolic band's current would be carried at that energy.", "For the coupling and the range of masses, a band is taken as a parabola in each direction, which understates α and the polaron's mass where it flattens further out. Where it doesn't reach the phonons' energy, the parabola is fitted where it comes nearest to that, and is rough. In the coupling, a split-off band counts by its Boltzmann factor at 300 K, or is left out if it's over 0.04 eV away and flat in some direction. A polaron's mass is the conductivity mass times the factor that Feynman's whole solution gives for the ellipsoid that best fits its band.", "The remaining notes are on the crystal's structure and ground state.", "Only estimates put some other structures of this formula higher, so one may still be lower. They rest partly on a stored DFT result in ABINIT's r²SCAN, shifted by a fit to the scale of our DFT code's r²SCAN, and partly on a structure that a learned potential relaxed, and DFT didn't."]}, "run_times": {"this_property": ["Our DFT code, r²SCAN DFPT Γ-point phonons, permittivity and Born charges with their ground state (12 atoms, 120 k-points, 480-point k-mesh for the field's response in a reduced basis): 2.7 min on 16 vCPUs (AMD EPYC).", "Our DFT code, r²SCAN single point with band energies, 4 runs (12 atoms, 80 k-points): from 6 s (bands at 16 k-points) to 12 s (bands at 105 k-points) on 4 vCPUs (AMD EPYC), summing to 33 s.", "Our DFT code, r²SCAN single point with band energies (12 atoms, 80 k-points, bands at 196 k-points): 5 s on 16 vCPUs (AMD EPYC).", "Together these used 47 vCPU-minutes."]}}